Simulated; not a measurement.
{"formula": "Sc4Au5Zn", "space_group": "P4/mmm", "property": "relaxed structure and formation energy", "method": {"name": "r²SCAN", "program": "our DFT code", "known_error": "On alloys and other crystals with few anions or none in our tests, it missed measured formation enthalpies by 0.05 eV per atom and volumes by 1.5% on average. Its competing phases and elements may have used any of our builds. Put on one zero, their energies agreed within 0.13 meV per atom in nine of ten, but about one magnetic run in fifty ended in another state."}, "notes": ["A learned potential took the relaxation's first steps, and DFT finished it. No distortion of lower symmetry was looked for, except any that an order of spins or orbitals brings, so the crystal may be unstable against one.", "The values with spin–orbit coupling rest on a further run, with no atom moved. All the others leave it out. In our tests on six compounds, our DFT code and VASP differed by 0.01 eV per atom on average in the coupling's effect on the formation energy.", "The hull is built from a list of measured and predicted phases of these elements, in the same method. Most of those were relaxed by a learned potential and then loosely by DFT, which in a few left the potential's cell as it was.", "In our tests the cohesive energies of 22 transition metals missed by 0.4 eV per atom on average, and a compound carries its elements' errors in proportion.", "The states at the Fermi level are averaged over about 0.1 eV.", "A label such as Sc1 counts that element's sites, in the structure's order.", "The formation energy is relative to hcp Sc (ferromagnetic in r²SCAN, unlike the real metal; the moments lower that metal by about 40 meV per Sc atom), fcc Au and hcp Zn.", "Our list of phases has no other structure of this formula, so none was compared."], "structure": {"cell": {"a": 3.361, "c": 16.492}, "sites": [["Sc", "2g", 0, 0, 0.1031], ["Sc", "2g", 0, 0, 0.3115], ["Au", "1c", 0.5, 0.5, 0], ["Au", "2h", 0.5, 0.5, 0.2053], ["Au", "2h", 0.5, 0.5, 0.4092], ["Zn", "1b", 0, 0, 0.5]], "relaxed_in": "r²SCAN", "before_relaxation": {"source": "a calculated one from the Alexandria database", "space_group": "P4/mmm", "cell": {"a": 3.376, "c": 16.725}, "sites": [["Sc", "2g", 0, 0, 0.1029], ["Sc", "2g", 0, 0, 0.3103], ["Au", "1c", 0.5, 0.5, 0], ["Au", "2h", 0.5, 0.5, 0.2043], ["Au", "2h", 0.5, 0.5, 0.4077], ["Zn", "1b", 0, 0, 0.5]]}}, "values": {"formation_energy_eV_per_atom": -0.754, "energy_above_hull_meV_per_atom": 53, "cohesive_energy_eV_per_atom": 4.22, "band_gap_eV": 0.0, "states_at_fermi_level_per_eV_per_atom": 0.48, "unenhanced_sommerfeld_coefficient_mJ_per_K2_per_mol_of_atoms": 1.12, "density_g_per_cm3": 10.96, "volume_Å3_per_atom": 18.63, "magnetic_order": "none", "formation_energy_with_spin_orbit_eV_per_atom": -0.779, "band_gap_with_spin_orbit_eV": 0.0, "states_at_fermi_level_with_spin_orbit_per_eV_per_atom": 0.48, "dimensions_of_bonding": 3, "is_polar": false, "nearest_neighbours_Å": {"Au–Zn": 2.81, "Sc–Au": 2.87}, "neighbours": {"Sc1": "8 Au (4 at 2.91 and 4 at 2.92 Å) and 6 Sc (4 at 3.36, 1 at 3.40 and 1 at 3.44 Å)", "Sc2": "8 Au (4 at 2.87 and 4 at 2.95 Å), 1 Zn at 3.11 Å and 5 Sc (4 at 3.36 and 1 at 3.44 Å)", "Au1": "8 Sc at 2.92 Å and 6 Au (4 at 3.36 and 2 at 3.39 Å)", "Au2": "8 Sc (4 at 2.91 and 4 at 2.95 Å) and 6 Au (5 at 3.36 and 1 at 3.39 Å)", "Au3": "4 Zn at 2.81 Å, 4 Sc at 2.87 Å and 6 Au (1 at 3.00 and 5 at 3.36 Å)", "Zn": "8 Au at 2.81 Å and 2 Sc at 3.11 Å"}, "shortest_distances_of_other_pairs_Å": {"Zn–Zn": 3.36}, "lowest_mixture_of_other_formulas": [{"formula": "ScAu", "space_group": "Cmcm", "share_of_atoms": 0.4, "formation_energy_eV_per_atom": -0.86, "structure_is_by_analogy": true}, {"formula": "ScAu2", "space_group": "I4/mmm", "share_of_atoms": 0.3, "formation_energy_eV_per_atom": -0.874, "structure_is_from": "the Materials Project"}, {"formula": "ScAuZn", "space_group": "P-62m", "share_of_atoms": 0.3, "formation_energy_eV_per_atom": -0.669, "structure_is_from": "OQMD"}], "energy_above_that_mixture_meV_per_atom": 53}, "notes_on_the_results": {"notes": ["The ScAu in the mixture lies 5 meV per atom below a measured form, which is in space group Pm-3m (COD 1510291).", "No lower state came from starting with parallel or opposed spins."]}, "run_times": {"relaxation_and_ground_state": ["The learned potential PET-MAD, first guess at the structure, which DFT may not use (10 atoms): 17 s on 4 vCPUs (AMD EPYC).", "Our DFT code, r²SCAN single point, 9 runs (10 atoms): from 11 s (256 k-points, light settings) to 32 s (256 k-points, spin-polarised, light settings) on 4 vCPUs (AMD EPYC), summing to 2.9 min.", "Our DFT code, r²SCAN single point, 2 runs (20 atoms, 128 k-points, spin-polarised, light settings): 14 s each on 16 vCPUs (AMD EPYC).", "Our DFT code, r²SCAN relaxation (10 atoms, 256 k-points, 5 steps): 9 s on 16 vCPUs (AMD EPYC).", "Our DFT code, r²SCAN single point with band energies (10 atoms, 256 k-points, bands at 141 k-points): 12 s on 16 vCPUs (AMD EPYC).", "Our DFT code, r²SCAN single point with density of states (10 atoms, 98 k-points, 784-point k-mesh for the density of states): 19 s on 4 vCPUs (AMD EPYC).", "Our DFT code, r²SCAN+SOC single point with density of states (10 atoms, 98 k-points, 784-point k-mesh for the density of states): 19 s on 16 vCPUs (AMD EPYC).", "Together these used 32 vCPU-minutes."]}}